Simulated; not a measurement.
{"formula": "YTiRuSi2", "space_group": "I-4m2", "property": "optical response and colour of a metal", "method": {"name": "r²SCAN", "program": "dft", "known_error": "In our tests on 21 metals, its reflectance near 633 nm missed the measured one by 4 percentage points in the median, but by 19 to 28 in copper, TiN and AuAl₂, and in an earlier test by 38 in VN."}, "notes": ["The spectrum is that of independent particles, without local fields or spin–orbit coupling. The free electrons' damping isn't calculated, but taken as 0.1 eV. The transitions between bands are smeared by 0.1 eV, and their lifetimes, which would smooth peaks and dips, are left out.", "A reflectance is a flat surface's at normal incidence, and the colour is that of its mirror reflection in daylight. They and ε are means over polarisations. The film is free-standing and has that mean ε, and the sunlight is AM1.5G. The sphere is far smaller than the wavelength, and a value for a range is a mean over photon energy. The dip is the lowest clear local minimum from 390 to 750 nm, and its place is only rough.", "The lowest plasmon is taken as the first energy at which ε₁ rises through zero with an ε₂ under 2, or under 5 if that zero is sharp. The strongest peak of energy loss can lie far higher. Over 8 eV ε₁ often grazes zero, so the plasmon can be many eV wide, and another zero could have counted. Its energy hasn't been tested against measurement."], "structure": {"cell": {"a": 3.982, "c": 10.809}, "sites": [["Y", "2a", 0, 0, 0], ["Ti", "2c", 0, 0.5, 0.25], ["Ru", "2d", 0, 0.5, 0.75], ["Si", "4e", 0, 0, 0.3885]], "relaxed_in": "r²SCAN", "starting_structure": "a calculated one from the Alexandria database"}, "values": {"unscreened_plasma_energy_of_free_electrons_eV": 2.96, "least_unscreened_plasma_energy_over_polarisations_eV": 2.38, "polarisation_of_plasmon_and_onset": "across c", "lowest_plasmon_eV": 17.83, "interband_onset_eV": null, "reflectance_percent": {"450 nm": 48, "550 nm": 52, "633 nm": 53, "650 nm": 53}, "permittivity_at_633_nm": {"ε1": 5.4, "ε2": 23}, "dip_in_reflectance": {"wavelength_nm": 430, "reflectance_percent": 47}, "interband_ε2": {"0.5 eV": 14, "0.75 eV": 26, "1 eV": 39, "1.25 eV": 27, "1.5 eV": 24, "2 eV": 23, "3 eV": 17, "5 eV": 7.5}, "colour_CIELAB": {"L*": 77, "a*": 0, "b*": 4, "C*": 4}, "sunlight_absorbed_by_an_opaque_piece_percent": 47, "daylight_through_a_10_nm_film_percent": 22, "width_of_hyperbolic_range_eV": 0.0, "absorption_of_a_small_sphere_in_water_um2_per_um3": {"400 to 700 nm": 13, "700 to 1350 nm": 4.4}, "mean_interband_ε2_from_800_to_2500_nm": 28}, "ground_state": {"method": "r²SCAN", "program": "dft", "energy_above_hull_meV_per_atom": 24, "magnetic_order": "none"}, "notes_on_the_results": {"notes": ["The free electrons' plasma energy is 2.96 eV (3.2 across c and 2.4 along c). The plasmon is given for light polarised across c, where the crystal conducts best. That polarisation's ε₁ first rises through zero at 0.44 eV, but with an ε₂ of 21 that is too damped to count as a plasmon. The lowest zero that is sharp, or has little loss, is the plasmon at 17.83 eV.", "Up to 8 eV, the mean ε₂ of the transitions between bands has local peaks of 39 at 1.0 eV and 8.7 at 7.3 eV. For light polarised across c, the ε₂ of the transitions between bands is already over 1 at 0.3 eV, the lowest energy that is looked at, so no onset is given. A clear window, in which it stays under 1 just above the plasmon, is looked for only where the plasmon lies under 5 eV.", "The absorption of a small sphere of it in water has no strong, clear peak between 0.5 and 5 eV, but rises to 58 μm² per μm³ by 5 eV. The sphere's plasmon needs ε₁ near −3.5 and a small ε₂.", "From 3.57 eV to 4.01 eV, ε₁ is negative for one polarisation and positive for another, and that is the widest of several such stretches. But to count as hyperbolic it has to be larger in size than ε₂ in both, and no such range is 0.05 eV wide. Within that stretch it comes nearest at 3.80 eV, where ε is 1.4 + 11i across c and −1.8 + 12i along c."]}, "run_times": {"this_property": ["r²SCAN single point with independent-particle optics (5 atoms, 800 k-points, 400-point k-mesh for the optics, 65 bands, k·p interpolation between the k-points): 40 s on 4 vCPUs (AMD EPYC)."]}}